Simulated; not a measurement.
{"formula": "Ca2InRhO6", "space_group": "P2_1/c", "property": "surface energy and band edges", "of": {"face": "(0 0 1)", "terminations": ["O, with O at 0.10 Å, InRh at 0.48 Å, O at 0.87 Å, O at 0.96 Å and O at 2.36 Å beneath it as cut", "O, with Ca2O at 0.11 Å beneath it as cut"]}, "method": {"name": "r²SCAN on a slab, with HSE06 for the band edges that are marked so", "program": "dft", "known_error": "Magnets with a gap are untested, and on ten faces of other crystals ionisation energies were on average 0.8 eV too low in r²SCAN and 0.4 eV off in HSE06, and up to 1.7 and 1.1 too low."}, "notes": ["The slab was started in the crystal's magnetic order, and no other was tried at the face.", "The moments are sizes, for each element's outermost atoms, however deep those lie. Each is within a sphere whose radius is about 0.4 of its atom's shortest bond, so a change in that bond at the face changes the value by that alone.", "The cut breaks 19.4 Ca–O (2.34 to 2.79 Å), 3.2 In–O (2.13 Å) and 3.2 Rh–O (1.99 Å) bonds per nm², for the two new faces together.", "The slab's two sides differ, so its energy and stress are their means, and any pair of numbers is in the order of the terminations.", "The slab's atoms weren't shaken in DFT, so any distortion that orders the orbitals at the face may have been missed. In our tests with a U on six faces whose ions have a choice of orbitals, shaking lowered two surface energies, by 12 and 23%.", "The slab is bare and stoichiometric. A learned potential (PET-OMat) chose its cut and starting positions, from which r²SCAN relaxed it, with its middle held. A reconstruction may have been missed.", "The remaining notes are on the crystal's structure and ground state.", "r²SCAN can choose the wrong magnetic order, or give one to a crystal that really has none."], "caution": "The crystal's structure or ground state is in some doubt; see the notes after the results.", "values": {"mean_surface_energy_J_per_m2": 1.26, "ionisation_energy_eV": [5.6, 4.07], "electron_affinity_eV": [5.48, 3.95], "ionisation_energy_hse06_eV": [6.63, 5.05], "electron_affinity_hse06_eV": [5.24, 3.66], "mean_tensile_surface_stress_averaged_over_directions_N_per_m": 0.6, "outer_atoms_move_out_from_slab_middle_A": [{"O": -0.11}, {"O": 0.0}], "moment_within_spheres_of_topmost_atoms_μB": [{"Rh": 0.8}, {"Rh": 0.89}], "their_moment_within_spheres_in_the_crystal_μB": [{"Rh": 0.92}, {"Rh": 0.9}]}, "structure": {"cell": {"a": 5.442, "b": 5.697, "c": 9.481, "beta": 124.3}, "sites": [["Ca", "4e", 0.2639, 0.0602, 0.7498], ["In", "2a", 0, 0, 0], ["Rh", "2d", 0.5, 0, 0.5], ["O", "4e", 0.1531, 0.045, 0.2602], ["O", "4e", 0.2625, 0.6842, 0.0491], ["O", "4e", 0.3771, 0.2102, 0.0616]], "relaxed_in": "r²SCAN", "starting_structure": "a calculated one from the Alexandria database", "slab": {"atoms": 120, "thickness_A": 23.5, "surface_cell": {"a": 7.88, "b": 7.88, "gamma": 87.4}}}, "ground_state": {"method": "r²SCAN", "program": "dft", "energy_above_hull_meV_per_atom": 45, "magnetic_order": "antiferromagnetic"}, "notes_on_the_results": {"notes": ["The remaining notes are on the crystal's structure and ground state.", "Without a U, the gap in r²SCAN of a compound with moments on an open d shell can be several times too narrow.", "The ground state leaves out spin–orbit coupling, which is strong on Rh, and can change or remove the moments, and with them the order and any gap."]}, "run_times": {"this_property": ["The learned potential PET-OMat, first guess at the structure, which DFT may not use (40 atoms): 8 s on 4 vCPUs (AMD EPYC).", "The learned potential PET-OMat, screening and relaxations of candidate slabs, 5 runs: from 2.0 min (at most 96 atoms, 1 face) to 14 min (at most 200 atoms, 8 faces) on 16 vCPUs (AMD EPYC), summing to 26 min.", "r²SCAN relaxation in a fixed cell, 10 runs (spin-polarised, cell with vacuum): from 2.6 min (80 atoms, 9 k-points, 7 steps) to 20 min (120 atoms, 20 k-points, 6 steps) on 16 vCPUs (Intel Xeon), summing to 86 min.", "r²SCAN single point, 17 runs (spin-polarised): from 58 s (40 atoms, 72 k-points) to 43 min (120 atoms, 35 k-points, cell with vacuum) on 16 vCPUs (Intel Xeon), summing to 2.0 h.", "r²SCAN single point with band energies, 6 runs (spin-polarised): from 17 s (40 atoms, 16 k-points, bands at 1 k-point) to 29 min (120 atoms, 35 k-points, bands at 17 k-points, cell with vacuum) on 16 vCPUs, summing to 71 min.", "HSE06 single point with band energies (40 atoms, 16 k-points, bands at 2 k-points, spin-polarised): 66 s on 32 vCPUs (AMD EPYC).", "HSE06 single point, 4 runs (80 atoms, spin-polarised, cell with vacuum): from 22 min to 35 min (both of those: 6 k-points) on 16 vCPUs (Intel Xeon), summing to 1.9 h.", "Together these used 112 vCPU-hours.", "These runs were for 4 cuts of its faces together."]}}